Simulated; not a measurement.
{"formula": "SrMoO3", "space_group": "P-1", "property": "a calculation that gave no result", "of": {"calculation": "magnetocrystalline anisotropy", "settings": {"functional": "r2SCAN", "self-consistent": false}}, "method": {"name": "magnetocrystalline anisotropy, for the crystal as relaxed in r²SCAN+U (U = 2.7 eV on Mo)", "program": "dft"}, "notes": ["The remaining notes are on the crystal's structure and ground state.", "The gap in r²SCAN+U may be too narrow, but a U on Mo or W can also open a gap in a crystal that is really a metal.", "r²SCAN+U can choose the wrong magnetic order, or give one to a crystal that really has none.", "With a U, an order of the d orbitals can distort a crystal far more than it really does."], "structure": {"cell": {"a": 5.613, "b": 5.619, "c": 5.651, "alpha": 119.44, "beta": 91.23, "gamma": 118.53}, "sites": [["Sr", "2i", 0.2481, 0.4991, 0.7471], ["Mo", "1a", 0, 0, 0], ["Mo", "1f", 0.5, 0, 0.5], ["O", "2i", 0.2064, 0.9775, 0.271], ["O", "2i", 0.2263, 0.4911, 0.2843], ["O", "2i", 0.3131, 0.0542, 0.8034]], "relaxed_in": "r²SCAN+U (U = 2.7 eV on Mo)", "starting_structure": "a calculated one from the Alexandria database"}, "ground_state": {"method": "r²SCAN+U", "program": "dft", "energy_above_hull_meV_per_atom": 0, "magnetic_order": "antiferromagnetic"}, "notes_on_the_results": {"notes": ["The anisotropy is not settled, since r²SCAN loses the gap that the crystal has in its ground state; and since the spins' response to spin–orbit coupling could not be solved in second variation. The finest k-mesh has 168 points, with a smearing of 0.1 eV.", "The remaining notes are on the crystal's structure and ground state.", "The crystal's relaxation began in space group C2/m with 10 atoms in the primitive cell, and didn't keep that symmetry."]}, "run_times": {"this_calculation": ["r²SCAN single point with force-theorem magnetic anisotropy, stopped by an error (20 atoms, 32 k-points, spin-polarised): 36 s on 16 vCPUs (AMD EPYC).", "r²SCAN single point, 2 runs (20 atoms, spin-polarised): 23 s (32 k-points) and 71 s (168 k-points) on 16 vCPUs (AMD EPYC).", "pymatgen, Ewald sums of magnetic dipoles: 1 s on 4 vCPUs (AMD EPYC).", "Together these used 35 vCPU-minutes."]}}